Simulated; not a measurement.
{"formula": "K3Rh2O6", "space_group": "R-3", "property": "electric field gradients and quadrupole couplings", "method": {"name": "r²SCAN", "program": "dft", "known_error": "In our tests on 74 crystals, none a known magnet or with a U, 83 quadrupole couplings lay typically 10% from the measured ones, but small ones can be far off, and in four salts with nearly degenerate d orbitals Fe's Mössbauer splittings were mostly 1.6 to 3 times too large."}, "notes": ["The gradients are for atoms at rest. Vzz is the tensor's principal value of largest size. A coupling is the size of eQVzz/h, for the isotope's tabulated quadrupole moment Q (Stone, IAEA, INDC(NDS)-0833, 2021). A site's number counts its element's sites in the structure's order.", "The remaining notes are on the crystal's structure and ground state.", "Without a U, r²SCAN can turn an insulating oxide or halide with moments into a metal.", "r²SCAN can give a metal moments that are too large, or that the real one lacks, and can choose the wrong order."], "caution": "Some of these results are doubtful; see the notes after them.", "values": {"sites": {"K": {"Vzz_1e21_V_per_m2": -2.65, "asymmetry": 0.95, "isotope": "39K", "quadrupole_coupling_size_MHz": 3.86, "highest_NQR_line_MHz": 2.2}, "Rh1": {"Vzz_1e21_V_per_m2": 1.38, "asymmetry": 0.0}, "Rh2": {"Vzz_1e21_V_per_m2": 1.5, "asymmetry": 0.0}, "Rh3": {"Vzz_1e21_V_per_m2": 2.48, "asymmetry": 0.0}, "O1": {"Vzz_1e21_V_per_m2": -7.77, "asymmetry": 0.21, "isotope": "17O", "quadrupole_coupling_size_MHz": 4.81, "highest_NQR_line_MHz": 1.43}, "O2": {"Vzz_1e21_V_per_m2": -7.72, "asymmetry": 0.16, "isotope": "17O", "quadrupole_coupling_size_MHz": 4.78, "highest_NQR_line_MHz": 1.43}}}, "structure": {"cell": {"a": 10.804, "c": 10.453}, "sites": [["K", "18f", 0.0263, 0.398, 0.3397], ["Rh", "3a", 0, 0, 0], ["Rh", "3b", 0, 0, 0.5], ["Rh", "6c", 0, 0, 0.2495], ["O", "18f", 0.0215, 0.148, 0.3757], ["O", "18f", 0.0305, 0.1512, 0.8754]], "relaxed_in": "r²SCAN", "starting_structure": "a guess, made by putting other elements into another crystal's structure, and relaxing or resizing it with learned potentials"}, "ground_state": {"method": "r²SCAN", "program": "dft", "energy_above_hull_meV_per_atom": 0, "magnetic_order": "ferromagnetic", "kind_of_order_is_decided_in_this_method": false}, "notes_on_the_results": {"notes": ["At Rh1, Rh2, Rh3, O1 and O2, a coarser mesh of k-points may change the gradient by up to a quarter, or by 0.04 × 10²¹ V/m² where it is small.", "The gradients are those of the magnetic state, whose order, uneven filling of the orbitals or slight distortion can give a site a gradient or an asymmetry that the structure's symmetry forbids. Where it makes a site's atoms differ, the largest is given. Vzz runs from −2.65 to +2.60 at K. An NQR line leaves out the hyperfine field of that order, which would split it.", "Where the asymmetry is near 1, Vzz's sign and axis say little.", "The remaining notes are on the crystal's structure and ground state.", "The magnetic order is undecided, since an order that lay near or below parallel spins in rougher runs has no final run on this structure.", "A distortion to a lower symmetry shifts atoms by up to 0.03 Å, which is averaged out in the structure that is given.", "The ground state leaves out spin–orbit coupling, which is strong on Rh, and can change or remove the moments, and with them the order and any gap."]}, "run_times": {"this_property": ["r²SCAN single point with electric field gradients, 2 runs (22 atoms, spin-polarised): 65 s (275 k-points) and 4.2 min (540 k-points) on 16 vCPUs."]}}